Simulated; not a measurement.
{"formula": "Cs3TbF6", "space_group": "Fm-3m", "property": "dielectric response", "method": {"name": "r²SCAN perturbation theory, at 0 K", "program": "our DFT code", "known_error": "In our tests against measurements, in r²SCAN, electronic permittivities of main-group and closed-shell compounds were typically 4% too high (65 crystals), but no tested crystal had 4f in the core without being an oxide."}, "notes": ["The indices and the reflectance, at normal incidence, hold well below the gap and above the vibrations, and the polarisability is by Clausius and Mossotti's relation.", "Tensors have x along a and y in the plane of a and b, and a Born tensor is that of the atom at its site's listed position, with a row for each direction of the field. An element's sites are numbered in the structure's order.", "The listed frequencies are harmonic, at Γ and transverse, with each degenerate set given once, and a negative one is imaginary. Stability away from Γ wasn't calculated.", "The remaining notes are on the crystal's structure and ground state.", "A real form can lie above another if it is made at high pressure or temperature. DFT can also misrank two forms, as r²SCAN puts rutile above anatase, and hcp Co above bcc.", "Tb is calculated as trivalent, with its 4f electrons held in the core, so their moment and levels are left out. Its PAW file is pslibrary's, regenerated with an added f projector that was set by agreement with VASP.", "Tb's filled 4f level can really lie above the anions' bands, and narrow the gap greatly.", "The gap in r²SCAN is usually too narrow, unless a real 4f level lies inside it."], "structure": {"cell": {"a": 9.96}, "sites": [["Cs", "4a", 0, 0, 0], ["Cs", "8c", 0.25, 0.25, 0.25], ["Tb", "4b", 0.5, 0.5, 0.5], ["F", "24e", 0.2812, 0, 0]], "relaxed_in": "r²SCAN", "starting_structure": "a calculated one from the Materials Project"}, "values": {"static_permittivity": null, "electronic_permittivity": 2.12, "ionic_permittivity": null, "refractive_index": 1.46, "principal_refractive_indices": [1.456, 1.456, 1.456], "birefringence": 0.0, "reflectance_below_the_gap": 0.034, "electronic_polarisability_Å3_per_formula_unit": 16.0, "static_permittivity_tensor": null, "electronic_permittivity_tensor": [[2.12, 0, 0], [0, 2.12, 0], [0, 0, 2.12]], "born_charges_e": [{"site": "Cs1", "mean": 1.37}, {"site": "Cs2", "mean": 1.27}, {"site": "Tb", "mean": 3.54}, {"site": "F", "mean": -1.24, "tensor": [[-1.91, 0, 0], [0, -0.91, 0], [0, 0, -0.91]]}], "infrared_active_frequencies_cm-1": [-36, 83, 147, 388], "permittivity_that_each_adds": null, "other_optical_frequencies_cm-1": [-88, -17, -12, 161, 409, 500], "highest_polar_longitudinal_frequency_cm-1": 445}, "ground_state": {"method": "r²SCAN", "program": "our DFT code", "energy_above_hull_meV_per_atom": 38, "magnetic_order_without_4f_moments": "none"}, "notes_on_the_results": {"notes": ["The static permittivity is too unsure to count as a result. A vibration at Γ is imaginary, at 88i cm⁻¹, so in r²SCAN the crystal would distort, unless zero-point motion or heat holds it. The ions' response holds only at a minimum. Moving the atoms along the vibration at 88i cm⁻¹ would lower the space group to I4/m, R-3 or C2/m, or further, depending on how its components are combined. From the electrons and the real vibrations alone, the static permittivity would be 4.71. That leaves out a polar vibration that came out imaginary or at zero, so a real crystal's value may be far higher for a field along that vibration's dipole.", "The lowest optical vibration's kinetic energy is 100% F, and the highest one's 100% F.", "The structure's symmetry forbids piezoelectricity.", "The remaining notes are on the crystal's structure and ground state.", "The crystal lies 38 meV per atom above another structure of this formula, one from OQMD in space group P2_1/c."]}, "run_times": {"this_property": ["Our DFT code, r²SCAN DFPT Γ-point phonons, permittivity and Born charges with their ground state (10 atoms, 4×4×4 k-mesh): 1.7 min on 16 vCPUs (AMD EPYC)."]}}